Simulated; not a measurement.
{"formula": "BiMnO3", "space_group": "Pnma", "property": "magnetic ground state among collinear orders", "method": {"name": "r²SCAN+U (U = 1.7 eV on Mn)", "program": "dft", "known_error": "On oxides and halides with a U in our tests, it told rightly whether a magnet has a net moment or is an antiferromagnet in 158 of 184, missed measured ordered moments by 0.3 μB on average, and gave an order to 10 of 11 that really have none. Its competing phases and elements may have used any of our builds. Put on one zero, their energies agreed within 0.13 meV per atom in nine of ten, but about one magnetic run in fifty ended in another state."}, "notes": ["The moments are spins alone, and a site's is that within a sphere whose radius is about 0.4 of its atom's shortest bond.", "The values with spin–orbit coupling rest on a further run, with no atom moved and the spins started along c. All the others leave it out.", "In our tests on oxides, the gap in r²SCAN with a U missed measured ones by 0.5 eV on average, and was about as often too wide as too narrow."], "caution": "Some of these results are doubtful; see the notes after them.", "values": {"magnetic_order": "ferromagnetic", "kind_of_order_is_decided_in_this_method": true, "net_moment_μB_per_formula_unit": 4.0, "magnetisation_T": 0.77, "site_moments_μB": {"Mn": 3.39}, "with_spin_orbit": {"sizes_of_spin_moments_μB": {"Mn": 3.39}, "net_spin_moment_μB_per_formula_unit": 3.99}, "without_it_on_the_same_k_points": {"sizes_of_spin_moments_μB": {"Mn": 3.39}, "net_spin_moment_μB_per_formula_unit": 4.0}, "list_of_orders": [{"order": "parallel spins", "energy_meV_per_magnetic_atom": 0}, {"order": "spins opposed in half of the Mn–Mn pairs at 3.80 Å and none at 4.01 Å", "energy_meV_per_magnetic_atom": 6.5}, {"order": "spins opposed in all of the Mn–Mn pairs at 3.80 Å and none at 4.01 Å", "energy_meV_per_magnetic_atom": 11.7}, {"order": "spins opposed in none of the Mn–Mn pairs at 3.80 Å and half at 4.01 Å", "energy_meV_per_magnetic_atom": 30}, {"order": "spins opposed in all of the Mn–Mn pairs at 3.80 Å and all at 4.01 Å", "energy_meV_per_magnetic_atom": 74}]}, "measured": ["Measured on BiMnO3 (monoclinic perovskite, C2): ordered moment 3.2 μB (for Mn, 20 K, neutron powder diffraction).", "Measured on BiMnO3 (monoclinic distorted perovskite, C2/c): saturation moment per atom 0.784 μB (magnetization).", "Measured on BiMnO3 (monoclinic perovskite, C2/c): saturation moment per atom 0.72 μB.", "Measured on BiMnO3 (monoclinic distorted perovskite, C2/c): saturation moment per atom 0.72 μB (ceramic, 5 K, magnetometry).", "Measured on BiMnO3 (phase not stated): saturation moment per atom 0.72 μB (bulk, low temperature, per perovskite unit cell)."], "structure": {"cell": {"a": 5.916, "b": 7.593, "c": 5.423}, "sites": [["Bi", "4c", 0.0678, 0.25, 0.4907], ["Mn", "4a", 0, 0, 0], ["O", "4c", 0.4708, 0.25, 0.597], ["O", "8d", 0.1776, 0.5435, 0.7083]], "relaxed_in": "r²SCAN+U (U = 1.7 eV on Mn)", "starting_structure": "a calculated one from the Materials Project"}, "ground_state": {"method": "r²SCAN+U", "program": "dft", "energy_above_hull_meV_per_atom": 30}, "notes_on_the_results": {"notes": ["By their coarse meshes of k-points, the list's energies can be several meV off.", "Another structure of this formula, one from the Materials Project in space group C2/c, lies 9 meV per atom below the crystal.", "The pairs that O bridges at over 140° are Mn–O–Mn at 3.80 Å (147°) and 4.01 Å (148°).", "This is the lowest state found from 23 collinear starts and from another calculation's result. The list's distances and energies, per Mn, are from rougher runs with fewer k-points, on one structure close to the final one. With the two compared states relaxed and with the full k-points, the best other state lies 6.2 meV per Mn higher. The best other state turns over less often than the simplest orders do, as with two layers up and two down, or unevenly, as with one spin in four. The gap depends on the magnetic order: on the k-points of the final runs in r²SCAN+U, an order with opposed spins at +6.2 meV per Mn has a gap about 0.5 eV wider than the given order's. The list leaves out further states.", "Parallel spins end 9.4 meV per Mn lower from a later start than from an earlier one, which may come from another structure, other moments or another filling of the orbitals.", "The electrons with a U may settle in several states, and this is the lowest that a search found in this cell.", "The search for the ground state also went on from the structure and moments of another calculation of this crystal, which had ended lower than its usual starts, and whose times aren't counted here. That calculation began from its own structure, in space group Pnma, which may have been a measured one."]}}